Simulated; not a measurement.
{"formula": "Li2SrCu2As2", "space_group": "R-3m", "property": "electric field gradients and quadrupole couplings", "method": {"name": "r²SCAN", "program": "dft", "known_error": "In our tests on 74 crystals, 83 quadrupole couplings of various elements lay typically 10% from the measured ones, and within 25% four times in five, though small ones can be far off."}, "notes": ["The gradients are for atoms at rest. Vzz is the tensor's principal value of largest size. A coupling is the size of eQVzz/h, for the isotope's tabulated quadrupole moment Q (Stone, IAEA, INDC(NDS)-0833, 2021)."], "caution": "Some of these results are doubtful; see the notes after them.", "structure": {"cell": {"a": 4.196, "c": 24.507}, "sites": [["Li", "6c", 0, 0, 0.1382], ["Sr", "3a", 0, 0, 0], ["Cu", "6c", 0, 0, 0.4279], ["As", "6c", 0, 0, 0.2461]], "relaxed_in": "r²SCAN", "starting_structure": "a guess, made by putting other elements into another crystal's structure, and relaxing or resizing it with learned potentials"}, "values": {"sites": {"Li": {"Vzz_1e21_V_per_m2": 0.0}, "Sr": {"Vzz_1e21_V_per_m2": -1.75, "asymmetry": 0.0, "isotope": "87Sr", "quadrupole_coupling_size_MHz": 12.9, "highest_NQR_line_MHz": 2.15}, "Cu": {"Vzz_1e21_V_per_m2": 8.91, "asymmetry": 0.0, "Vzz_axis": "along c", "isotope": "63Cu", "quadrupole_coupling_size_MHz": 47.4, "highest_NQR_line_MHz": 23.7}, "As": {"Vzz_1e21_V_per_m2": -3.25, "asymmetry": 0.0, "isotope": "75As", "quadrupole_coupling_size_MHz": 24.5, "highest_NQR_line_MHz": 12.2}}}, "ground_state": {"method": "r²SCAN", "program": "dft", "energy_above_hull_meV_per_atom": 0, "magnetic_order": "none"}, "notes_on_the_results": {"notes": ["By Löwdin's projections, Cu's d orbitals hold 9.80 electrons, and dxy + dx²−y² − (dxz + dyz)/2 − dz² is −0.03, with z along the axis of Vzz. These counts move charge from anions to cations, so they compare only between sites with like neighbours, and to about 0.03 electron. A positive imbalance makes Vzz more positive, but uneven p orbitals, which aren't counted, often outweigh it.", "At Li, Vzz is under 0.005 in size, and is counted as zero.", "At Sr and As, a coarser mesh of k-points may change the gradient by up to a quarter, or by 0.04 × 10²¹ V/m² where it is small."]}, "run_times": {"this_property": ["r²SCAN single point with electric field gradients (7 atoms, 3,200 k-points): 20 s on 16 vCPUs (Intel Xeon).", "r²SCAN single point with electric field gradients (7 atoms, 1,728 k-points): 58 s on 4 vCPUs (Intel Xeon).", "r²SCAN single point (7 atoms, 722 k-points): 36 s on 4 vCPUs (Intel Xeon).", "Together these used 12 vCPU-minutes."]}}